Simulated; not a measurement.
{"formula": "In6WO12", "space_group": "R-3", "property": "vacancy", "of": {"defect": "In vacancy", "charge": 0}, "method": {"name": "r²SCAN supercell, relaxed in a fixed cell", "program": "dft", "known_error": "In 25 pure metals the vacancy's energy was 0.3 eV from the measured one on average and up to 1.1 eV off, and five vacancies other than O's in compounds with a gap were 0.2 to 1.1 eV too low; no alloy or metallic compound was checked, and of magnetic compounds only two oxides, whose O vacancies were 0.3 and 0.9 eV too high."}, "notes": ["It is in a supercell of 114 atoms that repeats every 11.4 Å.", "In the compound the chemical potential of In is at most its element's, and wherever it is lower, the vacancy costs less by as much.", "Only the neutral defect was calculated, though in a crystal with a gap a charged one may cost less.", "The values leave out spin–orbit coupling.", "The remaining notes are on the crystal's structure and ground state.", "The gap in r²SCAN is typically 20 to 30% too narrow, by our tests."], "values": {"formation_energy_with_its_atom_put_in_its_element_eV": 7.82, "the_same_with_no_atom_moved_eV": 10.48, "element_as": "tetragonal In (space group I4/mmm)", "change_of_net_moment_muB": 1.0}, "structure": {"cell": {"a": 9.517, "c": 8.951}, "sites": [["In", "18f", 0.0331, 0.2492, 0.6442], ["W", "3a", 0, 0, 0], ["O", "18f", 0.0167, 0.1766, 0.8813], ["O", "18f", 0.0193, 0.2186, 0.3945]], "relaxed_in": "r²SCAN", "starting_structure": "a measured one from the Crystallography Open Database"}, "ground_state": {"method": "r²SCAN", "program": "dft", "energy_above_hull_meV_per_atom": 7, "magnetic_order": "none"}, "notes_on_the_results": {"notes": ["Relaxing moves the nearest atoms: 6 O by between 0.25 Å inwards and 0.33 Å outwards. That counts only the distance from the site, and the whole move is up to 0.98 Å. The distances that shorten by 0.4 Å or more, to under 3.6 Å, are 1 O–O from 3.07 to 1.31 Å, 1 In–O from 2.82 to 2.37 Å, 1 O–W from 4.06 to 3.20 Å, 1 In–O from 3.98 to 3.16 Å, 1 In–O from 3.98 to 3.32 Å, 1 In–O from 4.15 to 3.52 Å and 5 more, which may include new bonds.", "The crystal's gap in r²SCAN is 2.71 eV, and the vacancy leaves 3.0 electrons in it, about 0.4 eV above the valence band, and 1.0 empty states in it, about 1.8 eV above the valence band. Further filled levels lie up to about 0.2 eV above the valence band.", "A learned potential (PET-OMat) gave DFT its first guess. It also pushed the atoms around this vacancy to look for other minima, and the lowest that it reached in that way led DFT to the form that counts. Such a search can miss a still lower one. Four further starting structures for DFT had a new bond between two of the vacancy's anions. Those gave no clearly lower form. Also relaxed: the same site from a starting structure with bonded anions, 0.52 eV higher (its largest move is O's 1.26 Å, its shortest new contact is O–O at 1.33 Å and its highest filled level lies about 0.5 eV above the valence band); the same site from a starting structure with bonded anions, 0.84 eV higher (its largest move is O's 1.64 Å, its shortest new contact is O–O at 1.32 Å and its highest filled level lies about 1.0 eV above the valence band); the same site from a starting structure with bonded anions, 1.13 eV higher (its largest move is O's 1.68 Å, its shortest new contact is O–O at 1.36 Å and its highest filled level lies about 0.9 eV above the valence band); the same site from a starting structure with bonded anions, 1.53 eV higher; the same site from its first guess, 1.73 eV higher."]}, "run_times": {"this_property": ["The learned potential PET-OMat, relaxations of a supercell with a vacancy (113 atoms, 1 defect position): 2.4 min on 16 vCPUs (Intel Xeon).", "r²SCAN relaxation in a fixed cell, 13 runs (4 k-points): from 48 s (114 atoms, 6 steps) to 4.5 min (113 atoms, spin-polarised, 16 steps) on 16 vCPUs (AMD EPYC), summing to 25 min.", "r²SCAN single point, 15 runs (113 atoms, spin-polarised): from 47 s (4 k-points) to 1.9 min (12 k-points) on 16 vCPUs (AMD EPYC), summing to 16 min.", "r²SCAN single point, 2 runs (19 atoms): 7 s (24 k-points) and 12 s (72 k-points) on 4 vCPUs (AMD EPYC).", "Together these used 12 vCPU-hours.", "Its runs, timed or not, include those on the perfect crystal, but not any shared ones behind its element's energy."]}}